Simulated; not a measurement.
{"formula": "La3HfSb5", "space_group": "P6_3/mcm", "property": "core-level shift in X-ray photoemission", "of": {"line": "Hf 4f", "reference": "hafnium, in space group 194"}, "method": {"name": "r²SCAN without spin–orbit coupling, with a core electron lifted to the Fermi level on one atom in a supercell of 36 atoms, and the valence electrons relaxed (ΔSCF). Our own script subtracts the reference crystal's result", "program": "VASP 6.6.1", "known_error": "In our tests on 43 lines of metals it missed the measured shifts by 0.3 eV on average, and Pd's and Pt's in intermetallics were about 0.6 too high."}, "notes": ["A positive shift is a higher binding energy than the reference's. The initial-state part is from the level's depth in the ground state, and the screening part is positive where the hole is screened less well than in the reference. Satellites, vibrations and surfaces are left out.", "The level's depth is from the crystal's own cell, and the screening part from two runs of the supercell with the same settings, with the hole and without. There the hole's atom is a species of its own, and the others may have softer PAW files.", "The reference was calculated at its measured structure."], "values": {"binding_energy_from_the_fermi_level_eV": 14.89, "binding_energy_shift_eV": 0.69, "initial_state_part_eV": 0.67, "screening_part_eV": 0.02, "counted_from": "the Fermi level", "reference_counted_from": "the Fermi level"}, "structure": {"cell": {"a": 9.622, "c": 6.354}, "sites": [["La", "6g", 0.3825, 0, 0.25], ["Hf", "2b", 0, 0, 0], ["Sb", "4d", "1/3", "2/3", 0], ["Sb", "6g", 0.7437, 0, 0.25]], "relaxed_in": "r²SCAN+rVV10", "starting_structure": "a calculated one from the Materials Project"}, "ground_state": {"method": "r²SCAN+rVV10", "program": "our DFT code", "energy_above_hull_meV_per_atom": 0, "magnetic_order": "none"}, "run_times": {"this_property": ["VASP, r²SCAN ground state with its core levels, 2 runs: 29 s (2 atoms, 5,733 k-points) and 15 min (18 atoms, 200 k-points) on 16 vCPUs (AMD EPYC).", "VASP, r²SCAN ΔSCF core-level binding energy from a ground state and a core-hole run, 2 runs (36 atoms, 48 k-points): 8.0 to 10 min each on 16 vCPUs (AMD EPYC).", "Together these used 9.0 vCPU-hours.", "Its runs, timed or not, include those on its reference."]}}